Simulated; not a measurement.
{"fragment": "C2H5", "formula": "C2H5", "covered_by": "(MeCp)*, 3 in the cell, or 1.9 a nm²", "abbreviations": {"MeCp": "methylcyclopentadienyl, C6H7"}, "face": "Ir(111)", "about": "Part of a network of reactions for the thermal atomic layer deposition of Ir on itself. The slab was cut from the crystal at rev-vdW-DF2's lattice (a = 3.859 Å), and is 11.1 Å thick, with its lowest 67% of atoms held. In rev-vdW-DF2's tests of this slab with Cl, CO and an adatom, a finer k-mesh than the energies' moved an energy of adsorption by up to 0.02 eV (1.0%), a wider cell (where the site was the same) by 0.05 eV (2.3%), and more held layers by 0.06 eV (2.9%), where the percentages are of those energies' mean size.", "method": "Plane-wave PAW DFT in our DFT code. rev-vdW-DF2 made the structures and vibrations, from starts that learned potentials proposed, and r²SCAN+rVV10, optB88-vdW and RPBE are single points on those structures. optB88-vdW is close kin to rev-vdW-DF2, so their agreement shows little. RPBE has no dispersion, so it binds large fragments too weakly, to the slab and to each other. A star marks what is adsorbed. Energies are electronic, with no zero-point energy unless they say so. PET-MAD ran with D3 dispersion. The slab is Ir150, with its lowest 100 atoms held, in a cell of 1.61 nm² by 27.5 Å, with a dipole correction. Its k-mesh is 2×2 shifted for structures and 3×3 shifted for energies, which are extrapolated from a Gaussian smearing of 0.2 eV. Each energy had a search for lower electronic states. rev-vdW-DF2's also tested for a magnet, and the other methods have spin only where it found one. In a bond or a structure the slab's atoms are marked (s) and the layer's (l), and z is from the slab's highest atom under the layer alone. Atoms count as bonded within 1.22 times the sum of their covalent radii plus 0.1 Å, and hollows of different stacking aren't told apart. Wavenumbers are with the slab held still, so by the reduced mass the stretch of a bond to one of its atoms is too low, by up to about half where that atom is much the lighter. The layer is held still too, so the stretch of a heavy atom's bond to one of its light atoms can be several times too low. The layer's copies are spectators, and whatever the equation names is added to them. Every structure has that same count, which stay whole on the slab but are arranged anew, and its energy is taken against the layer alone, as its own search arranged it, which needn't be the lowest way. What is added can squeeze the spectators into the rest of a small cell, which can cost more than on a wide face at this coverage. Only a metal atom that is added, bare or in a complex, may bond to spectators, and not if one of its ligands is their like. Any other bond to one counts as another species, and so as another step. Whether such a layer would form, or last at a process's temperature, isn't tested here.", "the_layer_alone_in_rev-vdW-DF2": {"copies_by_their_bonds": {"C to 1 Ir (×5)": 3}}, "known_errors": ["Against 9 binding energies of H, O and small molecules on Ru, Rh and Ir, derived from measurements, the mean absolute error was 0.33 eV (29% of the mean size) in rev-vdW-DF2, 0.49 (43%) in r²SCAN+rVV10, 0.33 (29%) in optB88-vdW and 0.29 (25%) in RPBE. In rev-vdW-DF2, all of them were too strong. RPBE's error is mostly that of NH₃ and two alkanes, which it binds too weakly or not at all. In rev-vdW-DF2, 7 differences between them of over 0.2 eV (0.61 on average) were 25% off, and 100% had the right sign. So rev-vdW-DF2 missed our pass mark (0.2 eV and 25%, with differences under 50% off and 85% right in sign). Trends between faces are barely tested. No measured case had a halogen, a precursor or a large ligand, or was on Mo or a compound.", "That check is of clean faces. Among spectators only two values were checked, water's binding among O on Ru and CO's barrier to burning among O on Rh (with 0.44 of a layer, against the measured 0.5), and the mean absolute error was 0.18 eV (20% of the mean size) in rev-vdW-DF2, 0.33 (37%) in r²SCAN+rVV10, 0.18 (21%) in optB88-vdW and 0.27 (30%) in RPBE. These are too few for a pass.", "A lower arrangement may exist. A fragment that is no step's reactant has seldom had such a start.", "Of 161 random states and tops on covered faces, a search twice as long from another seed found one lower by over 0.1 eV for 29 (18%), by 1.12 eV at most, and only a higher one for 25. It found one for 1 of the 2 that had none.", "In 14 random cases with no spin in the narrower cells, VASP's r²SCAN+rVV10 gave the saddles' heights over their two ends within 0.008 eV of this program's on average (1.0% of their mean size), and 0.04 eV at worst."], "search": "The learned potential PET-MAD relaxed 73 starts, and then 32 changes to the lowest. Some were set aside, as a spectator broke up (9 starts); it bonded to a spectator (5 starts); it broke up (2 starts). Another learned potential relaxed the lowest again. DFT relaxed 4 of the proposed structures.", "reaction": "2 CH4(g) → C2H5* + 1.5 H2(g)", "its_energy_eV": {"covered": {"rev-vdW-DF2": 0.86, "r²SCAN+rVV10": 0.88, "optB88-vdW": 0.76, "RPBE": 1.77, "range": "1.01 eV, 95% of their mean size (0.12 eV without RPBE)", "signs": "agree"}, "clean": {"rev-vdW-DF2": 0.78, "r²SCAN+rVV10": 0.78, "optB88-vdW": 0.75, "RPBE": 1.58}}, "rise_from_the_clean_face_eV": {"rev-vdW-DF2": 0.08, "r²SCAN+rVV10": 0.1, "optB88-vdW": 0.01, "RPBE": 0.19, "range": "0.18 eV, of values near zero (0.09 eV without RPBE)", "signs": "too near zero to tell"}, "in_rev-vdW-DF2": {"bonded": "C to 1 Ir", "bonded_on_the_clean_face": "C to 1 Ir", "bonds_to_the_slab_Å": {"C1–Ir(s)": [2.13]}, "own_bonds_Å": {"C1–H2": 1.1, "C1–H3": 1.1, "C1–C4": 1.52, "C4–H5": 1.11, "C4–H6": 1.1, "C4–H7": 1.1}, "bader_charge_e": -0.15, "bader_charges_e": {"C1": -0.1, "H2": -0.01, "H3": -0.01, "C4": 0.02, "H5": -0.02, "H6": -0.01, "H7": -0.01}, "work_function_eV": {"the_layer_alone": 4.01, "with_it": 3.91}, "wavenumbers_cm-1": "73 89 122 244 277 461 652 893 928 995 1133 1196 1335 1390 1411 1412 2872 2907 2926 2939 2959", "to_the_nearest_spectators_Å": ["H7–H(l) 2.58", "H6–H(l) 2.90", "H2–H(l) 2.99"], "structure_Å": "C1 0.00 0.00 2.11; H2 0.09 1.06 2.39; H3 0.94 -0.50 2.40; C4 -1.18 -0.64 2.82; H5 -1.07 -0.56 3.92; H6 -2.13 -0.14 2.55; H7 -1.29 -1.70 2.57; Ir(s) -0.04 -0.04 -0.01; H(l) 0.44 -3.61 2.58; H(l) -4.71 1.17 2.41; H(l) 1.97 3.38 2.41"}, "notes": ["Some of the clean face's values are from a cell of another width."], "run_times": ["a search for a fragment's layers with the learned potential PET-MAD (241 atoms): 2,875 s on 16 vCPUs (AMD EPYC).", "anneals by molecular dynamics, and relaxations with a learned potential, and not DFT (189 atoms): 151 s on one shared H100.", "relaxations with a learned potential, and not DFT, 2 runs (189 to 196 atoms): 2 s each on one shared H100.", "rev-vdW-DF2 relaxation of a slab in our DFT code, 8 runs (189 to 196 atoms): 233 to 504 s each on 16 vCPUs (AMD EPYC).", "a run of our DFT code that needed more memory, 3 runs (189 to 196 atoms): 253 to 425 s each on 16 vCPUs (AMD EPYC, Intel Xeon).", "rev-vdW-DF2 single point on a slab in our DFT code, with a search for lower electronic states, 3 runs (189 to 196 atoms): 839 to 936 s each on 32 vCPUs (AMD EPYC, Intel Xeon).", "a search for a fragment's poses with the learned potential PET-MAD (157 atoms): 378 s on 16 vCPUs (AMD EPYC).", "a search for a fragment's poses among spectators with the learned potential PET-MAD (196 atoms): 947 s on 16 vCPUs (AMD EPYC).", "r²SCAN+rVV10 single point on a slab in our DFT code, with a search for lower electronic states, 2 runs (189 to 196 atoms): 792 to 853 s each on 16 vCPUs (AMD EPYC, Intel Xeon).", "optB88-vdW single point on a slab in our DFT code, with a search for lower electronic states, 2 runs (189 to 196 atoms): 238 to 676 s each on 16 vCPUs (AMD EPYC, Intel Xeon).", "RPBE single point on a slab in our DFT code, with a search for lower electronic states, 2 runs (189 to 196 atoms): 166 to 256 s each on 16 vCPUs (AMD EPYC).", "rev-vdW-DF2 single point on a slab in our DFT code, with a search for lower electronic states (189 atoms): 169 s on 16 vCPUs (AMD EPYC).", "rev-vdW-DF2 force constants of an adsorbate by finite differences in our DFT code, 2 runs (196 atoms): 783 to 2,452 s each on 16 vCPUs (AMD EPYC, Intel Xeon)."]}